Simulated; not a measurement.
{"formula": "SnGeMoO6", "space_group": "P4_2nm", "property": "magnetic ordering temperature, exchange couplings and magnons", "method": {"name": "r²SCAN fit to collinear orders' energies, with a classical Monte Carlo", "program": "The DFT code and UppASD 6.0.2", "known_error": "On insulators in our tests, it came within a quarter of the measured ordering temperature for 8 of 17, and was mostly too high."}, "notes": ["These values belong to the calculated collinear order, which may well not be the real one, and another order would have others.", "The couplings are from the energies of collinear orders, with the relaxed crystal held. 14 runs were made, in cells of up to 36 atoms. The k-meshes have 50 to 100 points. The order's distortion, which is averaged out of the structure, is left out of these runs too. It lowers the calculated order, so the model can understate that order's stability and its ordering temperature.", "The model leaves out anisotropy, which can hold a collinear order against a small gain.", "The Curie–Weiss temperature is much rougher than an ordering temperature, and can have the wrong sign where couplings compete.", "A coupling's neighbours are the number of such pairs that an atom of its first site has, on average.", "With the same couplings, quantum spins S would have mean-field and Curie–Weiss temperatures (S + 1)/S times as large as these classical ones.", "The values leave out spin–orbit coupling.", "The remaining notes are on the crystal's structure and ground state.", "r²SCAN can choose the wrong magnetic order, or give one to a crystal that really has none."], "caution": "Some of these results are doubtful; see the notes after them.", "structure": {"cell": {"a": 4.611, "c": 9.27}, "sites": [["Sn", "2a", 0, 0, 0], ["Ge", "2a", 0, 0, 0.3343], ["Mo", "2a", 0, 0, 0.6681], ["O", "4c", 0.1869, 0.1869, 0.4921], ["O", "4c", 0.1931, 0.1931, 0.177], ["O", "4c", 0.2079, 0.2079, 0.832]], "relaxed_in": "r²SCAN", "starting_structure": "a calculated one from the Alexandria database"}, "values": {"neel_temperature_K": null, "mean_field_temperature_K": null, "curie_weiss_temperature_K": -73, "model_keeps_the_order": false, "magnon_bandwidth_meV": null, "mean_spins_with_what_they_induce_μB": {"Mo": 2.0}, "chief_couplings": [{"pair": "Mo–Mo", "distance_Å": 4.61, "neighbours": 4, "spins": "half opposed", "J_meV": -0.93}, {"pair": "Mo–Mo", "distance_Å": 5.67, "neighbours": 4, "spins": "half opposed", "J_meV": -1.0}, {"pair": "Mo–Mo", "distance_Å": 5.67, "neighbours": 4, "spins": "half opposed", "J_meV": -0.87}, {"pair": "Mo–Mo", "distance_Å": 6.52, "neighbours": 2, "spins": "opposed", "J_meV": -3.65}, {"pair": "Mo–Mo", "distance_Å": 9.27, "neighbours": 2, "spins": "parallel", "J_meV": -0.24}]}, "ground_state": {"method": "r²SCAN", "program": "dft", "energy_above_hull_meV_per_atom": 84, "magnetic_order": "antiferromagnetic"}, "notes_on_the_results": {"notes": ["They are fitted to E = −Σ J e·e over pairs of unit vectors, so a positive J favours parallel spins. There are 5 couplings, out to 9.3 Å, which take in those of longer bonds. The fit has no separate term for 4 bonds within that reach, the shortest at 6.52 Å, so their couplings are either missing or taken in by others. The fit misses the energies by 0.20 meV per spin, where those energies span 13 meV per spin. So large a misfit could hide weak couplings that matter, so the results are rough.", "All of one atom's couplings add up to: Mo +6.80 meV. In such a sum each counts as positive where it favours this order. In the model, parallel spins lie 13 meV per spin above this order, with the structure held.", "Cooled in UppASD, the model ends in a spiral or canted state, 0.61 meV per spin below this order. That gain is 15.2% of the cooled state's energy. In that state the Mo–Mo pairs at 5.67 Å that are opposed in this order have a mean cosine of 0.00, and the Mo–Mo pairs at 5.67 Å that are parallel in this order have a mean cosine of 0.00.", "In a classical Monte Carlo (UppASD) the cooled state orders at 7.5 K, against 30 K in mean field. Since that state isn't the collinear order that was calculated, neither of its temperatures is given as a value. Many other orders have almost the same energy, and the order in which the simulated sample began may only be frozen in, so the Monte Carlo's figure is an upper bound.", "The remaining notes are on the crystal's structure and ground state.", "In its magnetic order, a distortion strains the crystal by up to 0.6% and shifts atoms by up to 0.02 Å, which is averaged out in the structure that is given.", "Without a U, the gap in r²SCAN of a compound with moments on an open d shell can be several times too narrow."]}, "run_times": {"this_property": ["r²SCAN single point, 12 runs (36 atoms, spin-polarised): from 17 s (75 k-points) to 37 s (50 k-points) on 16 vCPUs, summing to 5.0 min.", "r²SCAN single point, 2 runs (18 atoms, 100 k-points, spin-polarised): 25 to 35 s each on 4 vCPUs (AMD EPYC).", "UppASD, classical Heisenberg Monte Carlo temperature scan with the model's ground state (4 spins and 32 couplings per cell, supercells of some thousands of spins): 41 s on 16 vCPUs (Intel Xeon).", "Together these used 94 vCPU-minutes."]}}